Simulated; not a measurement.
{"title": "On GaF₃(01-12) at its fivefold site, one Ga atom takes 2 CH₃ in exchange for the surface's halide", "sort": "ligand exchange", "process": "A model of a step in thermal atomic layer etching. Materials and reagents are varied systematically, so this pair needn't be a known or workable etch.", "surface": "GaF₃(01-12) at its fivefold site. The reacting atom is one of the top Ga atoms, chosen for its low coordination. It starts with 5 F as neighbours, of which no F is terminal.", "notation": "Each energy is that of its equation's right side less the left, so it's negative where energy is released. What isn't in square brackets is a gas.", "series": [{"series": "On fluorides and fluorinated surfaces, a metal atom takes 2 CH₃ in exchange for the surface's halide", "what_changes": "the surface", "here": "GaF₃(01-12) at its fivefold site"}, {"series": "On surfaces of GaF₃, a metal atom takes 2 CH₃ in exchange for the surface's halide", "what_changes": "the face or the site", "here": "GaF₃(01-12) at its fivefold site"}, {"series": "On the fivefold site of the (01-12) face of a trifluoride of corner-sharing octahedra, a metal atom takes 2 CH₃ in exchange for the surface's halide", "what_changes": "the compound", "here": "GaF₃"}, {"series": "On GaF₃(01-12) at its fivefold site, one Ga atom takes 2 of an anionic ligand in exchange for the surface's halide", "what_changes": "the ligand", "here": "CH₃"}, {"series": "On GaF₃(01-12) at its fivefold site, one Ga atom takes one CH₃ after another", "what_changes": "their number", "here": 2}], "method": {"slab": "The slab was cut from the crystal, at r²SCAN+rVV10's lattice, as a stoichiometric and nonpolar one whose ending the learned potential PET-MAD chose. Both its sides were relaxed in r²SCAN+rVV10 before its lowest atoms were held. For this record DFT relaxed all but the 56 held atoms of the slab's 192 (Ga₄₈F₁₄₄), in a periodic cell of 14.21 by 14.21 Å at 86° (2.01 nm²) that is 30 Å high.", "dft": "Plane-wave PAW DFT in our DFT code, with a cutoff of 570 eV (around which the plane waves fade out), the Γ point alone, Gaussian smearing of 0.02 eV and a dipole correction. Each gas is one molecule in a box, at the same cutoff. Structures were converged on r²SCAN+rVV10's own forces, to 0.03 eV/Å unless a doubt says otherwise, by our optimiser, in which a learned potential only chooses the next point. Each energy is then a single point with a search for lower electronic states, magnetic ones included. The values in HSE06-D3(BJ), rev-vdW-DF2, RPBE and ωB97M-V are such single points on r²SCAN+rVV10's structures, and not those methods' own minima or saddles. RPBE has no dispersion term, so can put a state that dispersion binds, as it does a large adsorbed molecule, far too high.", "search": "Each changed surface was searched with the potential PET-MAD-S 1.6, learned from r²SCAN without spin, with D3(BJ) added, in 144 to 480 relaxations from random starts, short hot dynamics, ligands placed anew and hops of anions. Only forms in which every ligand is whole and bonded to the reacting atom, and no other metal atom has moved by over 1.6 Å, were counted. Those counts include a deeper search, from new starts and with more moves of anions, for the surface with 2 CH₃ on its Ga atom and 2 F fewer and the surface without its Ga atom and 3 F. The vacancy was also searched without the limit on moves. More starts were then made from these states' forms and their relatives' (with other ligands, or more or fewer, on this slab or a like one), and most were first relaxed and ranked with a second learned potential. Such a start led DFT to the given form of [the surface with 2 CH₃ on its Ga atom and 2 F fewer] and [the surface without its Ga atom and 3 F, with its other metal atoms free to change sites]. This record's counts and times leave out that ranking, and the starts that weren't kept. Molecules' shapes and spins were searched with the learned potential OrbMol-v2. DFT relaxed the lowest one or few of each, and its own lowest is given. A lower form may exist.", "crystal": "The bulk crystal is GaF₃ in the space group R-3c, relaxed in r²SCAN+rVV10, with a 5×5×5 mesh of k-points."}, "known_errors": ["This sort missed our check against the temperatures at which chlorosilanes and TiCl₄ begin to etch fluoride powders, which tests only an order. Over 17 cases, the energy of an atom's whole removal from one flat face in r²SCAN+rVV10 put 28 of 38 like pairs (74%) in the measured order, where the mark was 75% and chance gives 50%. Those cases rest on seven slabs, and no other ligand or sort of surface was tested.", "A search with twice the effort and another seed led DFT to a form of one of the changed surfaces over 0.1 eV lower in 11 of 46 repeated cases (by up to 1.33 eV). Those repeats were made without any deeper search. On halides, slabs with 1.5 to 2.1 times the atoms changed 12 cases' energies by 0.076 eV on average (2.1% of their mean size), and by at most 0.22. VASP, on the same structures and where it found the same total moments, changed 26 cases' energies by 0.035 eV on average (1.3% of their mean size), and by at most 0.18. A finer k-mesh changed 24 cases' energies by 0.007 eV on average (0.2% of their mean size), and by at most 0.08.", "With two or more ligands on the atom, one search alone can miss a far lower form. ", "Molecules and crystals passed our check of the changes between like cases, against measured or tabulated enthalpies, which include the vibrations that these energies lack. r²SCAN+rVV10's mean errors, with their shares of the enthalpies' mean size, were 0.17 eV (5%) for 19 sublimations of halides, 0.10 eV (9%) for 13 gaseous dimers and adducts, 0.31 eV (33%) for 9 gas reactions that each exchange two to four F for Cl (half of it from InF₃ alone) and 0.33 eV (35%) for 4 reactions that form gaseous acetylacetonates. In the first two groups its values mostly lie above the enthalpies. On r²SCAN+rVV10's structures the four shares were 4, 8, 50 and 52% in HSE06-D3(BJ); 11, 10, 39 and 46% in rev-vdW-DF2; 43, 42, 41 and 53% in RPBE; 4, 5, 35 and 24% in ωB97M-V.", "Energies are electronic ones, extrapolated to no smearing, with no zero-point, thermal or entropy terms and no spin–orbit coupling. They hold for this slab and coverage, and the slab's size wasn't varied for this case.", "These are differences between minima. No barrier was calculated, nor any decomposition of the ligands, and each gas is the one written molecule, though some would condense or form larger ones."], "values": [{"quantity": "energy to take up the last ligand from its acid", "definition": "[the surface with 1 CH₃ on its Ga atom and 1 F fewer] + CH₄ → [the surface with 2 CH₃ on its Ga atom and 2 F fewer] + HF", "eV": {"r²SCAN+rVV10": 1.64, "HSE06-D3(BJ)": 1.54, "rev-vdW-DF2": 1.55, "ωB97M-V": 1.56}}, {"quantity": "energy for the atom to leave with its ligands", "definition": "[the surface with 2 CH₃ on its Ga atom and 2 F fewer] → [the surface without its Ga atom and 3 F] + GaF(CH₃)₂", "eV": {"r²SCAN+rVV10": 3.16, "HSE06-D3(BJ)": 2.56, "rev-vdW-DF2": 2.27, "RPBE": 0.01, "ωB97M-V": 2.99}, "agreement": "The 4 methods with dispersion agree on the sign, and span 0.89 eV, or 28% of r²SCAN+rVV10's value."}, {"quantity": "energy for the atom to leave as its plain halide", "definition": "[the starting surface] → [the surface without its Ga atom and 3 F] + GaF₃", "eV": {"r²SCAN+rVV10": 4.76, "HSE06-D3(BJ)": 4.23, "rev-vdW-DF2": 3.73, "RPBE": 2.28, "ωB97M-V": 4.55}, "agreement": "The 4 methods with dispersion agree on the sign, and span 1.03 eV, or 22% of r²SCAN+rVV10's value. RPBE, without dispersion, has the same sign as r²SCAN+rVV10."}, {"quantity": "energy of the whole removal from this site", "definition": "[the starting surface] + 2 CH₄ → [the surface without its Ga atom and 3 F] + GaF(CH₃)₂ + 2 HF", "eV": {"r²SCAN+rVV10": 6.38, "HSE06-D3(BJ)": 5.65, "rev-vdW-DF2": 5.21, "RPBE": 3.79, "ωB97M-V": 6.03}, "agreement": "The 4 methods with dispersion agree on the sign, and span 1.17 eV, or 18% of r²SCAN+rVV10's value. RPBE, without dispersion, has the same sign as r²SCAN+rVV10."}, {"quantity": "energy of the vacancy's healing", "definition": "[the surface without its Ga atom and 3 F] → [the surface without its Ga atom and 3 F, with its other metal atoms free to change sites]", "eV": {"r²SCAN+rVV10": -1.06, "HSE06-D3(BJ)": -1.05, "rev-vdW-DF2": -1.06, "RPBE": -1.36, "ωB97M-V": -1.1}, "agreement": "The 4 methods with dispersion agree on the sign, and span 0.05 eV, or 5% of r²SCAN+rVV10's value. RPBE, without dispersion, has the same sign as r²SCAN+rVV10."}, {"quantity": "energy of the whole removal from the bulk crystal", "definition": "[one Ga atom's share of the bulk crystal] + 2 CH₄ → GaF(CH₃)₂ + 2 HF", "eV": {"r²SCAN+rVV10": 4.55, "HSE06-D3(BJ)": 3.95, "rev-vdW-DF2": 3.69, "RPBE": 2.65, "ωB97M-V": 4.24}, "agreement": "The 4 methods with dispersion agree on the sign, and span 0.86 eV, or 19% of r²SCAN+rVV10's value. RPBE, without dispersion, has the same sign as r²SCAN+rVV10."}, {"quantity": "dimerisation energy of the product", "definition": "2 GaF(CH₃)₂ → (GaF(CH₃)₂)₂", "eV": {"r²SCAN+rVV10": -1.79, "HSE06-D3(BJ)": -1.61, "rev-vdW-DF2": -1.49, "RPBE": -1.07, "ωB97M-V": -1.71}, "agreement": "The 4 methods with dispersion agree on the sign, and span 0.30 eV, or 17% of r²SCAN+rVV10's value. RPBE, without dispersion, has the same sign as r²SCAN+rVV10."}, {"quantity": "energy to take up the last ligand from another reagent", "definition": "[the surface with 1 CH₃ on its Ga atom and 1 F fewer] + Al(CH₃)₃ → [the surface with 2 CH₃ on its Ga atom and 2 F fewer] + AlF(CH₃)₂", "eV": {"r²SCAN+rVV10": -0.53, "HSE06-D3(BJ)": -0.5, "rev-vdW-DF2": -0.56, "RPBE": 0.04, "ωB97M-V": -0.56}, "agreement": "The 4 methods with dispersion agree on the sign, and span 0.06 eV, or 11% of r²SCAN+rVV10's value. RPBE, without dispersion, has the opposite sign to r²SCAN+rVV10."}, {"quantity": "energy of the whole removal from this site by that reagent", "definition": "[the starting surface] + 2 Al(CH₃)₃ → [the surface without its Ga atom and 3 F] + GaF(CH₃)₂ + 2 AlF(CH₃)₂", "eV": {"r²SCAN+rVV10": 2.04, "HSE06-D3(BJ)": 1.57, "rev-vdW-DF2": 1.01, "RPBE": -0.33, "ωB97M-V": 1.8}, "agreement": "The 4 methods with dispersion agree on the sign, and span 1.03 eV, or 50% of r²SCAN+rVV10's value. RPBE, without dispersion, has the opposite sign to r²SCAN+rVV10."}], "notes": ["In the search for the surface with 1 CH₃ on its Ga atom and 1 F fewer, the learned potential met a form 0.95 eV below its own lowest, in which a ligand broke up or bonded to another atom than a metal's, and which DFT didn't calculate. That form was passed over, so the state may be metastable.", "In the search for the surface with 2 CH₃ on its Ga atom and 2 F fewer, the learned potential met a form 2.10 eV below the given one, in which a ligand broke up or bonded to another atom than a metal's, and which DFT didn't calculate (DFT met a form 0.50 eV lower in which a ligand was no longer bonded to the reacting atom). That form was passed over, so the state may be metastable.", "With 2 CH₃, a ligand is mainly bonded to a neighbouring Ga atom.", "The energies of leaving and removal are to the vacancy at the atom's own site. Adding the energy of healing gives them once its neighbours have moved."], "states": {"about": "All of these are r²SCAN+rVV10's, unless a key names another method. An atom's number is its place in the cell, and a bonded neighbour is any atom within about 1.3 times the sum of the covalent radii. A slab's gap and edges are those of the whole thin slab at its k-points, surface states and underside included, so they aren't the material's own. Where a molecule has no bound empty level, its LUMO is a state of its box. The dipole is the whole cell's, and is positive where its positive end is on top. Numbers differ from state to state. Positions are those of the reacting atom, its ligands and their bonded neighbours, or of the atoms around a vacancy, with the vacuum along +z.", "each": [{"state": "the starting surface", "formula": "Ga₄₈F₁₄₄", "bonded_neighbours_Å": {"Ga44": "F173 1.83, F96 1.84, F172 1.84, F171 1.85, F175 1.85"}, "bonds_that_tie_it_to_the_surface_Å": {"Ga44": [1.83, 1.84, 1.84, 1.85, 1.85]}, "bader_charges_e": {"Ga44": 2.23}, "gap_eV": {"r²SCAN+rVV10": 4.49, "HSE06-D3(BJ)": 6.03}, "band_edges_from_the_vacuum_eV": {"r²SCAN+rVV10": {"highest_filled": -10.25, "lowest_empty": -5.76}, "HSE06-D3(BJ)": {"highest_filled": -11.43, "lowest_empty": -5.4}}, "dipole_e_Å": 0.0, "positions_Å": "Ga44 1.17 7.77 14.68; F96 -0.48 7.32 15.37; F171 2.97 8.10 14.45; F172 1.01 9.45 15.44; F173 0.60 8.18 12.99; F175 1.55 5.98 14.48"}, {"state": "the surface with 1 CH₃ on its Ga atom and 1 F fewer", "formula": "Ga₄₈CH₃F₁₄₃", "other_starts_relaxed_by_dft_lie_higher_by_eV": [0.04, 0.06, 0.22], "bonded_neighbours_Å": {"Ga44": "C192 1.94, F171 1.95, F172 1.98, F174 1.98, F176 2.04, F170 2.25"}, "bonds_that_tie_it_to_the_surface_Å": {"Ga44": [1.95, 1.98, 1.98, 2.04, 2.25]}, "ligands'_bonds_to_metal_atoms_Å": ["CH₃: C192–Ga44 1.94"], "rise_from_its_starting_place_Å": 0.48, "bader_charges_e": {"Ga44": 1.89, "C192": -0.36, "sum over the ligands": -0.28}, "gap_eV": {"r²SCAN+rVV10": 3.16, "HSE06-D3(BJ)": 4.15}, "dipole_e_Å": 0.66}, {"state": "the surface with 2 CH₃ on its Ga atom and 2 F fewer", "formula": "Ga₄₈C₂H₆F₁₄₂", "other_starts_relaxed_by_dft_lie_higher_by_eV": [0.31, 0.5, 0.57, 0.59, 0.7, 0.8], "bonded_neighbours_Å": {"Ga44": "F96 1.93, F171 1.96, F174 2.00, F172 2.02, C191 1.95"}, "bonds_that_tie_it_to_the_surface_Å": {"Ga44": [1.93, 1.96, 2.0, 2.02]}, "ligands'_bonds_to_metal_atoms_Å": ["CH₃: C191–Ga44 1.95", "CH₃: C195–Ga44 2.60, C195–Ga46 1.89"], "rise_from_its_starting_place_Å": 0.6, "bader_charges_e": {"Ga44": 1.85, "C191": -0.37, "C195": -0.42, "sum over the ligands": -0.54}, "gap_eV": {"r²SCAN+rVV10": 3.36, "HSE06-D3(BJ)": 4.33}, "band_edges_from_the_vacuum_eV": {"r²SCAN+rVV10": {"highest_filled": -8.48, "lowest_empty": -5.12}, "HSE06-D3(BJ)": {"highest_filled": -9.08, "lowest_empty": -4.75}}, "dipole_e_Å": 0.72, "positions_Å": "Ga44 0.82 7.67 15.28; Ga46 5.09 7.71 14.86; F96 -1.06 7.47 15.61; F171 0.77 9.63 15.34; F172 0.65 8.01 13.30; F174 1.32 5.91 14.48; C191 1.43 7.39 17.11; H192 2.30 6.74 17.13; H193 1.67 8.36 17.55; H194 0.63 6.91 17.67; C195 3.29 8.28 14.72; H196 2.99 8.66 15.69; H197 2.81 7.35 14.41; H198 3.20 9.04 13.95"}, {"state": "CH₄", "formula": "CH₄", "bonded_neighbours_Å": {"H1": "C2 1.09"}, "bader_charges_e": {"H1": -0.01, "C2": 0.02}}, {"state": "HF", "formula": "HF", "bonded_neighbours_Å": {"H1": "F2 0.92"}, "bader_charges_e": {"H1": 0.72, "F2": -0.72}}, {"state": "the surface without its Ga atom and 3 F", "formula": "Ga₄₇F₁₄₁", "other_starts_relaxed_by_dft_lie_higher_by_eV": [0.08, 0.1, 0.12, 0.19], "bonded_neighbours_Å": {"F170": "Ga40 1.77", "F172": "Ga44 1.72", "F95": "Ga15 1.73", "Ga47": "F180 1.72, F158 1.84, F173 1.89, F166 1.92, F76 1.93", "Ga44": "F172 1.72, F168 1.85, F169 1.89, F98 1.91, F171 1.92", "Ga45": "F179 1.72, F140 1.83, F127 1.86, F148 1.94, F167 1.97", "Ga31": "F174 1.86, F138 1.87, F141 1.90, F139 1.91, F137 1.92, F140 1.94"}, "gap_eV": {"r²SCAN+rVV10": 4.33, "HSE06-D3(BJ)": 5.87}, "dipole_e_Å": 0.64, "positions_Å": "Ga31 8.52 7.81 14.83; Ga44 1.09 4.17 14.93; Ga45 5.00 7.67 15.12; Ga47 1.45 11.27 14.92; F95 12.64 7.85 16.36; F170 0.66 8.26 12.97; F172 1.39 5.84 15.25"}, {"state": "GaF(CH₃)₂", "formula": "GaC₂H₆F", "bonded_neighbours_Å": {"Ga1": "F2 1.77, C3 1.94, C7 1.94"}, "bader_charges_e": {"Ga1": 1.49, "F2": -0.76, "C3": -0.41, "C7": -0.41}, "homo_lumo_gap_eV": {"r²SCAN+rVV10": 5.87, "HSE06-D3(BJ)": 6.65}, "positions_Å": "Ga1 8.03 7.51 8.18; F2 8.15 6.05 7.19; C3 7.70 9.07 7.07; H4 8.49 9.15 6.32; H5 6.76 8.94 6.54; H6 7.66 9.99 7.64; C7 8.26 7.12 10.06; H8 9.24 6.66 10.21; H9 8.18 8.00 10.69; H10 7.51 6.39 10.36"}, {"state": "GaF₃", "formula": "GaF₃", "bonded_neighbours_Å": {"Ga1": "F4 1.72, F2 1.72, F3 1.72"}, "bader_charges_e": {"Ga1": 2.07, "F4": -0.69}}, {"state": "the surface without its Ga atom and 3 F, with its other metal atoms free to change sites", "formula": "Ga₄₇F₁₄₁", "other_starts_relaxed_by_dft_lie_higher_by_eV": [0.74, 0.94, 0.95, 1.15, 1.26], "bonded_neighbours_Å": {"F172": "Ga45 1.95, Ga44 1.96", "Ga45": "F95 1.85, F170 1.86, F169 1.90, F172 1.95, F97 1.98, F96 1.99", "F169": "Ga45 1.90, Ga47 1.97", "F170": "Ga45 1.86, Ga40 1.89", "F95": "Ga45 1.85, Ga15 1.92", "Ga15": "F174 1.71, F179 1.89, F99 1.90, F177 1.91, F95 1.92", "Ga31": "F139 1.72, F138 1.84, F137 1.90, F166 1.91, F127 2.01", "Ga16": "F102 1.85, F101 1.87, F100 1.89, F177 1.90, F99 1.91, F98 1.93"}, "gap_eV": {"r²SCAN+rVV10": 4.44, "HSE06-D3(BJ)": 5.98}, "dipole_e_Å": 0.3}, {"state": "(GaF(CH₃)₂)₂", "formula": "Ga₂C₄H₁₂F₂", "bonded_neighbours_Å": {"Ga1": "C3 1.94, C7 1.94, F12 1.95, F2 1.95", "Ga11": "C13 1.94, C17 1.94, F2 1.95, F12 1.95"}, "bader_charges_e": {"Ga1": 1.56, "Ga11": 1.56, "F12": -0.78, "C17": -0.4}}, {"state": "Al(CH₃)₃", "formula": "AlC₃H₉", "bonded_neighbours_Å": {"Al1": "C2 1.95, C10 1.95, C6 1.95"}, "bader_charges_e": {"Al1": 2.35, "C10": -0.75}}, {"state": "AlF(CH₃)₂", "formula": "AlC₂H₆F", "bonded_neighbours_Å": {"Al1": "F2 1.66, C3 1.94, C7 1.94"}, "bader_charges_e": {"Al1": 2.41, "F2": -0.89, "C7": -0.77}}]}, "run_times": ["r²SCAN+rVV10 relaxation in our DFT code, with the learned potential PET-MAD choosing the steps, 24 runs (188 to 198 atoms): 59 to 782 s each on 16 vCPUs (AMD EPYC, AMD EPYC 9755, Intel Xeon).", "r²SCAN+rVV10 single point in our DFT code, with a search for lower electronic states, 24 runs (188 to 198 atoms): 98 to 521 s each on 16 vCPUs (AMD EPYC, AMD EPYC 9755, Intel Xeon).", "search for low forms with the learned potential PET-MAD and D3(BJ), 7 runs (188 to 198 atoms): 1,889 to 4,671 s each on 16 vCPUs (AMD EPYC, Intel Xeon).", "search for low forms with the learned potential PET-MAD and D3(BJ) (192 atoms): 2,441 s on 32 vCPUs (Intel Xeon).", "rev-vdW-DF2 single point in our DFT code, with a search for lower electronic states, 5 runs (188 to 198 atoms): 71 to 227 s each on 16 vCPUs (AMD EPYC, AMD EPYC 9755).", "RPBE single point in our DFT code, with a search for lower electronic states, 5 runs (188 to 198 atoms): 50 to 179 s each on 16 vCPUs (AMD EPYC, AMD EPYC 9755).", "HSE06-D3(BJ) single point in our DFT code, with a search for lower electronic states, 3 runs (188 to 195 atoms): 20 to 28 s each on one H200.", "ωB97M-V single point in our DFT code, with a search for lower electronic states, 2 runs (192 to 195 atoms): 58 to 64 s each on one H200.", "HSE06-D3(BJ) single point in our DFT code, with a search for lower electronic states, 2 runs (188 to 198 atoms): 21 to 25 s each on one H100.", "ωB97M-V single point in our DFT code, with a search for lower electronic states, 3 runs (188 to 198 atoms): 59 to 65 s each on one H100.", "search for a molecule's low forms with the learned potential OrbMol-v2, 7 runs (2 to 19 atoms): 12 to 72 s each on 8 vCPUs (AMD EPYC).", "r²SCAN+rVV10 relaxation of a molecule in our DFT code, with the learned potential OrbMol-v2 choosing the steps, 7 runs (2 to 20 atoms): 12 to 36 s each on 16 vCPUs (AMD EPYC).", "r²SCAN+rVV10 single point of a molecule in our DFT code, with a search for lower electronic states, 6 runs (2 to 13 atoms): 29 to 50 s each on 8 vCPUs (AMD EPYC).", "rev-vdW-DF2 single point of a molecule in our DFT code, with a search for lower electronic states, 6 runs (2 to 13 atoms): 18 to 47 s each on 8 vCPUs (AMD EPYC, Intel Xeon).", "RPBE single point of a molecule in our DFT code, with a search for lower electronic states, 6 runs (2 to 13 atoms): 9 to 20 s each on 8 vCPUs (AMD EPYC).", "HSE06-D3(BJ) single point of a molecule in our DFT code, with a search for lower electronic states, 6 runs (2 to 13 atoms): 19 to 41 s each on 8 vCPUs (AMD EPYC).", "ωB97M-V single point of a molecule in our DFT code, with a search for lower electronic states, 3 runs (2 to 5 atoms): 61 to 72 s each on 8 vCPUs (AMD EPYC).", "a run of our DFT code that needed more memory, 3 runs (10 to 13 atoms): 31 to 65 s each on 8 vCPUs (AMD EPYC).", "ωB97M-V single point of a molecule in our DFT code, with a search for lower electronic states, 4 runs (10 to 20 atoms): 19 to 20 s each on one H200.", "r²SCAN+rVV10 single point of a molecule in our DFT code, with a search for lower electronic states (20 atoms): 46 s on 16 vCPUs (AMD EPYC).", "rev-vdW-DF2 single point of a molecule in our DFT code, with a search for lower electronic states (20 atoms): 38 s on 16 vCPUs (AMD EPYC).", "RPBE single point of a molecule in our DFT code, with a search for lower electronic states (20 atoms): 16 s on 16 vCPUs (AMD EPYC).", "HSE06-D3(BJ) single point of a molecule in our DFT code, with a search for lower electronic states (20 atoms): 11 s on one H200.", "r²SCAN+rVV10 single point of the bulk crystal in our DFT code, with a search for lower electronic states (8 atoms): 5 s on 16 vCPUs (AMD EPYC).", "rev-vdW-DF2 single point of the bulk crystal in our DFT code, with a search for lower electronic states (8 atoms): 5 s on 16 vCPUs (AMD EPYC).", "RPBE single point of the bulk crystal in our DFT code, with a search for lower electronic states (8 atoms): 4 s on 16 vCPUs (AMD EPYC).", "HSE06-D3(BJ) single point of the bulk crystal in our DFT code, with a search for lower electronic states (8 atoms): 56 s on 16 vCPUs (AMD EPYC).", "ωB97M-V single point of the bulk crystal in our DFT code, with a search for lower electronic states (8 atoms): 18 s on one H200."]}